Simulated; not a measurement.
{"formula": "Ag2SnTeSe2", "space_group": "Cmc2_1", "property": "point defect", "of": {"defect": "Te on Se's site"}, "method": {"name": "r²SCAN+rVV10 supercell at one k-point, searched from several starting structures in PBEsol, corrected for its size, and set against HSE06's band edges", "program": "VASP 6.6.1, with our DFT code for the band edges and the permittivity, and pydefect 0.10.1 for the correction"}, "notes": ["An electron that might trap itself beside it wasn't sought. Only the nearest neighbours are listed, so longer bonds may be left out.", "The remaining notes are on the crystal's structure and ground state.", "The ground state's two gaps alone don't show whether spin–orbit coupling has inverted the bands.", "r²SCAN+rVV10 puts Cu's and Ag's filled d levels too high, so such a compound's gap is typically 0.6 to 1.1 eV too narrow, and can close."], "caution": "Some of these results are doubtful; see the notes after them.", "structure": {"cell": {"a": 12.781, "b": 7.557, "c": 7.246}, "sites": [["Ag", "8b", 0.1724, 0.1549, 0], ["Sn", "4a", 0, 0.3161, 0.4534], ["Te", "4a", 0, 0.3271, 0.8446], ["Se", "8b", 0.1682, 0.1672, 0.3611]], "relaxed_in": "r²SCAN+rVV10", "starting_structure": "a calculated one from the Alexandria database"}, "values": {"host_band_gap_eV": 0.75, "stable_charges": [0], "transition_levels": [], "formation_energy_with_fermi_level_at_valence_band_top_eV": {"0": -0.01, "-2": 2.33}, "formation_energy_with_fermi_level_in_mid_gap_eV": -0.01, "growth_for_these_energies": {"favours_the_defect": "most", "chemical_potentials_from_elements_at_0_K_eV": {"Te": 0.0, "Se": -0.31}, "in_equilibrium_with": ["the phases into which the crystal would decompose, in its place", "elemental Te", "solid Ag₂Te from the Materials Project", "solid SnSe₂ from the Materials Project", "solid AgSnTe₂ (structure by analogy)"]}, "opposite_growth": {"chemical_potentials_from_elements_at_0_K_eV": {"Te": 0.0, "Se": -0.14}, "in_equilibrium_with": ["the phases into which the crystal would decompose, in its place", "solid Ag₂Te from the Materials Project", "solid SnSe₂ from the Materials Project", "solid Ag₈SnSe₆ from the Materials Project"], "adds_to_formation_energy_eV": 0.17}}, "ground_state": {"method": "r²SCAN+rVV10", "program": "our DFT code", "energy_above_hull_meV_per_atom": 61, "magnetic_order": "none"}, "notes_on_the_results": {"notes": ["Charges from +2 to −2 were calculated, in a supercell of 48 atoms whose images lie 10.5 Å apart. There, at one mean-value k-point, away from Γ, VASP relaxed 16 defect structures with PBEsol, and then, with r²SCAN+rVV10, the best at each charge that the defect held. A relaxation stops, often at its first step in the second functional, once it is predicted to gain under 4 meV more in the first or 8 meV in the second, and that gain is counted. One that runs out of steps may have up to 50 meV left. The size correction (after Kumagai and Oba) uses a static permittivity of 10.7 to 12.9 by axis, from our DFT code's perturbation theory with r²SCAN. That functional gives this crystal a direct gap of only 0.27 eV, so the permittivity is a rough one, from a coarse k-mesh that avoids the points of high symmetry.", "Aligned by the mean electrostatic potential, HSE06's valence-band top lies 0.31 eV below r²SCAN+rVV10's, and its conduction-band bottom 0.21 eV above r²SCAN+rVV10's, whose gap is 0.22 eV with the supercell's settings. These values leave out spin–orbit coupling, which narrows the ground state's gap by 0.09 eV. Unless it is said below, a deep level stays put while those edges move, so its depth changes by that edge's shift.", "The defect is neutral at every Fermi level, with no level in the gap. No negative state was found to be stable in the gap (though the crossing (0/−2) lies only 0.42 eV inside the conduction band).", "At a charge of 0, it has 1 Sn at 2.71 Å and 3 Ag at 2.74 Å, where Se had 1 Sn at 2.52 Å and 3 Ag at 2.63 Å.", "These energies put the crystal 61 meV per atom above its competing phases of other formulas, so it is taken as level with them, which narrows the chemical potentials' range or fixes them.", "No growth is in equilibrium with so unstable a crystal. Its own atoms' chemical potentials are on average 0.06 eV higher than those that are used, and one element's may be many times that, which would shift the formation energies, but not the levels."], "on_the_method": {"known_error": "This sort of defect wasn't checked systematically, but donors' levels deeper than 0.1 eV were 0.4 eV from measured ones on average, and anion vacancies' 0.6 eV; formation energies were 0.5 eV off for Schottky and Frenkel pairs, nearly all in halides, and a like calculation of neutral oxygen vacancies was 0.8 eV off."}}, "run_times": {"this_property": ["Our DFT code, r²SCAN single point, 2 runs (12 atoms): 8 s (36 k-points) and 26 s (5×5×5 k-mesh) on 4 vCPUs.", "Our DFT code, r²SCAN single point with band energies, 3 runs (12 atoms, 72 k-points): from 17 s (bands at 4 k-points) to 1.8 min (bands at 76 k-points) on 4 vCPUs (Intel Xeon), summing to 2.4 min.", "Our DFT code, HSE06 single point with band energies, 2 runs (12 atoms, 60 k-points): 3.6 min (bands at 2 k-points) and 4.6 min (bands at 5 k-points) on 16 vCPUs (AMD EPYC).", "Our DFT code, HSE06 single point (12 atoms, 60 k-points): 3.1 min on 16 vCPUs (AMD EPYC).", "Our DFT code, r²SCAN single point with band energies (12 atoms, 64 k-points, bands at 4 k-points): 22 s on 4 vCPUs (AMD EPYC).", "Our DFT code, r²SCAN DFPT permittivity and Born charges with their ground state (12 atoms, 3×3×3 k-mesh): 4.0 min on 16 vCPUs (AMD EPYC).", "Our DFT code, r²SCAN DFPT Γ-point phonons with their ground state (12 atoms, 3×3×3 k-mesh): 17 min on 16 vCPUs (AMD EPYC).", "pydefect, finite-size charge corrections, 14 runs: 2 to 3 s each on 4 vCPUs (AMD EPYC), summing to 34 s.", "Its runs, timed or not, include those on the perfect crystal, and any on an element, but not those behind its hull of competing phases."]}}